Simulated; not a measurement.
{"formula": "Na3CoCr3S8", "space_group": "R-3m", "property": "magnetocrystalline anisotropy and orbital moments", "method": {"name": "r²SCAN with spin–orbit coupling, in the projected form, by second variation, summed by tetrahedra, without the spins' canting", "program": "dft", "known_error": "On 20 ferromagnetic metals in our tests, given their measured structures and orders, it had the measured easy direction for 16 and the anisotropy constant within a factor of two for 10, but another order can reverse its sign. r²SCAN has no unique form for spins that can tilt. On 60 random magnets with small cells, in the DFT code but with smearing, older PAW data and coarser k-meshes, the spin–orbit part in its multicollinear form, which we trust less, differed from the projected form's by a median of 21%, and had the other sign for 6."}, "notes": ["The anisotropy is for 0 K, and includes the dipolar energy. We haven't tested the orbital moments against measurements.", "An element's sites are numbered as they come in the structure.", "The remaining notes are on the crystal's structure and ground state.", "Without a U, r²SCAN can turn an insulating sulfide or selenide with moments into a metal, as r²SCAN did GaV₄S₈ in our tests, though most such metals had no gap in HSE06 either.", "r²SCAN can give a metal moments that are too large, or that the real one lacks, and can choose the wrong order."], "caution": "The crystal's structure or ground state is in some doubt; see the notes after the results.", "structure": {"cell": {"a": 6.924, "c": 19.934}, "sites": [["Na", "9d", 0.5, 0, 0.5], ["Co", "3a", 0, 0, 0], ["Cr", "9e", 0.5, 0, 0], ["S", "6c", 0, 0, 0.2665], ["S", "18h", 0.1606, 0.8394, 0.0641]], "relaxed_in": "r²SCAN", "starting_structure": "a calculated one from the Alexandria database"}, "values": {"anisotropy_constant_MJ_per_m3": -0.33, "anisotropy_energy_meV_per_magnetic_atom": -0.19, "easy_plane_at_right_angles_to": "c", "direction_is_clear_of_the_k_point_error": true, "field_that_turns_it_out_of_the_plane_T": 2.5, "spin_magnetisation_T": 0.34, "orbital_moments_μB": {"spins along c": {"Co": -0.014, "Cr": -0.019, "S1": 0.005, "S2": 0.007}, "spins along a": {"Co": -0.01, "Cr": -0.018, "S1": 0.001, "S2": 0.003}}}, "ground_state": {"method": "r²SCAN", "program": "dft", "energy_above_hull_meV_per_atom": 59, "magnetic_order": "ferromagnetic", "kind_of_order_is_decided_in_this_method": false}, "notes_on_the_results": {"notes": ["Spin–orbit coupling is added to the collinear state by second variation. In r²SCAN the spin moments within atomic spheres are Co 0.06, Cr 2.71, S1 −0.11, S2 −0.11 μB.", "The spins lie in the plane at right angles to c. Along c they cost 0.191 meV per magnetic atom more, so K = −0.332 MJ/m³, to within about 0.109 from the k-points and how they are summed.", "In meV per magnetic atom, the energy along a less that along c is made of −0.032 from spin–orbit coupling in second variation with smearing, −0.125 from removing the smearing and −0.034 from the dipolar fields between the atoms (without a sample's shape). Half the change in each element's spin–orbit energy is Na +0.000, Co +0.039, Cr +0.016, S −0.078. That splits what two elements cause together equally between them, and would add up to the first part if second order were exact. The shares leave out what removing the smearing adds, so they are at best a rough guide to which element causes the anisotropy.", "Orbital moments are means over a site's atoms, projected on orthogonalised (Löwdin) atomic orbitals, in second variation, and positive where parallel to the atom's spin.", "As a magnet it has no easy axis, and so no magnetic hardness.", "The dipolar part is summed over the spin density of the run without spin–orbit coupling. It leaves out each atom's field on itself, taking an atom to be all the points that lie nearest to it. With touching spheres as the atoms, it would be −0.032 meV per magnetic atom, in place of −0.034.", "In its projected form, r²SCAN sees the spin density only along the direction that is being tested, so a tilt of the spins away from that direction has no exchange field. Symmetry lets the spins cant when they lie along some of these directions. The projected form leaves out the energy of that canting, which can exceed the whole anisotropy, and reverse its sign.", "The finest k-mesh has 5,292 points. The directions' energies are summed on it by tetrahedra, which have no smearing but converge more slowly with the k-mesh. The density, the spin and orbital moments and the elements' shares have a Gaussian smearing of 0.1 eV. The PAW data and the cutoff, of 561 eV, are the defaults of the DFT code.", "The remaining notes are on the crystal's structure and ground state.", "The magnetic order is undecided, since the lowest states are too close to rank with confidence.", "The ground state's Fermi level lies about 0.2 eV below a gap of about 1.3 eV, with 1 hole between them for every 15 atoms."]}, "run_times": {"this_property": ["r²SCAN single point (15 atoms, 196 k-points, spin-polarised): 27 s on 4 vCPUs (Intel Xeon).", "NumPy and SciPy, dipolar sum over the spin density: 12 s on 4 vCPUs (Intel Xeon).", "r²SCAN single point with force-theorem magnetic anisotropy, continued from the converged state, 2 runs (15 atoms, 196 k-points, spin-polarised): 4.0 min (1,568-point k-mesh for the non-self-consistent bands) and 10 min (5,292-point k-mesh for the non-self-consistent bands) on 4 vCPUs (Intel Xeon).", "Together these used 60 vCPU-minutes."]}}